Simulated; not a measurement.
{"formula": "Tl3Er2TmTe6", "space_group": "C2/m", "property": "relaxed structure and formation energy", "method": {"name": "r²SCAN+rVV10", "program": "our DFT code"}, "notes": ["A learned potential took the relaxation's first steps, and DFT finished it. No distortion of lower symmetry was looked for, except any that an order of spins or orbitals brings, so the crystal may be unstable against one.", "The values with spin–orbit coupling rest on a further run, with no atom moved. All the others leave it out. In our tests on six compounds, our DFT code and VASP differed by 0.01 eV per atom on average in the coupling's effect on the formation energy.", "The hull is built from a list of measured and predicted phases of these elements, in the same method. Most of those were relaxed by a learned potential and then loosely by DFT, which in a few left the potential's cell as it was.", "A label such as Tl1 counts that element's sites, in the structure's order.", "Our list of phases has no other structure of this formula, so none was compared.", "Er and Tm are calculated as trivalent, with their 4f electrons held in the core, so those moments and levels are left out. Their PAW files are pslibrary's, regenerated with an added f projector that was set by agreement with VASP.", "Holding 4f in the core leaves false steps in formation energy from one lanthanide to the next. The energy above the hull mostly cancels these steps. A frozen 4f shell overstates the lanthanides' contraction. In our r²SCAN tests against measured cells, insulators' volumes were typically 2% too large with Pr or Nd and 1 to 2% too small with Dy to Tm, against 0.5% too large with Y, La or Lu. Tm's empty 4f level may really lie below the conduction band, and narrow the gap.", "Without spin–orbit coupling, a narrow gap in r²SCAN+rVV10 of a compound of Sb, Te, Hg or Tl can be too wide as well as too narrow.", "With spin–orbit coupling a gap in r²SCAN+rVV10 is usually too narrow, so it needn't be nearer the real one than the gap without.", "Its values with spin–orbit coupling are our DFT code's without it, plus the changes that VASP finds in r²SCAN, since our DFT code can't add it with our PAW files that hold 4f electrons in the core."], "structure": {"cell": {"a": 7.56, "b": 13.094, "c": 8.476, "beta": 107.29}, "sites": [["Tl", "2a", 0, 0, 0], ["Tl", "4g", 0, 0.3329, 0], ["Er", "4h", 0, 0.1666, 0.5], ["Tm", "2d", 0, 0.5, 0.5], ["Te", "4i", 0.2387, 0, 0.713], ["Te", "8j", 0.237, 0.3338, 0.7126]], "relaxed_in": "r²SCAN+rVV10", "before_relaxation": {"source": "a calculated one from the Alexandria database", "space_group": "C2/m", "cell": {"a": 7.654, "b": 13.258, "c": 8.577, "beta": 107.31}, "sites": [["Tl", "2a", 0, 0, 0], ["Tl", "4g", 0, 0.3327, 0], ["Er", "4h", 0, 0.1665, 0.5], ["Tm", "2d", 0, 0.5, 0.5], ["Te", "4i", 0.2382, 0, 0.7112], ["Te", "8j", 0.2364, 0.3338, 0.7107]]}}, "values": {"formation_energy_eV_per_atom": -1.215, "energy_above_hull_meV_per_atom": 0, "band_gap_eV": 0.76, "gap_is_direct": false, "least_direct_gap_eV": 1.3, "density_g_per_cm3": 7.8, "volume_Å3_per_atom": 33.38, "magnetic_order_without_4f_moments": "none", "formation_energy_with_spin_orbit_eV_per_atom": -1.176, "band_gap_with_spin_orbit_eV": 0.62, "least_direct_gap_with_spin_orbit_eV": 1.04, "dimensions_of_bonding": 3, "is_polar": false, "nearest_neighbours_Å": {"Er–Te": 3.05, "Tm–Te": 3.05, "Tl–Te": 3.43}, "neighbours": {"Tl1": "6 Te at 3.43 Å [TlTe₆ octahedron, angles 79 to 101°]", "Tl2": "6 Te at 3.43 Å [TlTe₆ octahedron, angles 79 to 101°]", "Er": "6 Te (2 at 3.05 and 4 at 3.06 Å) [ErTe₆ octahedron]", "Tm": "6 Te at 3.05 Å [TmTe₆ octahedron]", "Te1": "1 Tm at 3.05 Å, 2 Er at 3.06 Å and 3 Tl at 3.43 Å", "Te2": "1 Tm at 3.05 Å, 2 Er at 3.05 and 3.06 Å and 3 Tl at 3.43 Å"}, "lowest_mixture_of_other_formulas": [{"formula": "TlErTe2", "space_group": "R-3m", "share_of_atoms": 0.667, "formation_energy_eV_per_atom": -1.218, "structure_is_from": "the Materials Project"}, {"formula": "TlTmTe2", "space_group": "R-3m", "share_of_atoms": 0.333, "formation_energy_eV_per_atom": -1.208, "structure_is_from": "the Materials Project"}], "energy_above_that_mixture_meV_per_atom": 0}, "notes_on_the_results": {"notes": ["Through its 6 Te, each Tl shares edges with 6 Tl, 4 Er and 2 Tm, and corners with 4 Er and 2 Tm. Through its 6 Te, Er shares edges with 6 Tl, 3 Er and 3 Tm, and corners with 6 Tl. Through its 6 Te, Tm shares edges with 6 Tl and 6 Er, and corners with 6 Tl.", "The formation energy is relative to hcp Tl, hcp Er (taken without spin, though weak 5d moments would lower that metal by about 20 meV per atom in r²SCAN with 4f frozen), hcp Tm (taken without spin, though weak 5d moments would lower that metal by about 25 meV per atom in r²SCAN with 4f frozen) and trigonal Te.", "No moments survive from a start with parallel spins.", "The band gap is indirect, from the zone-boundary point k = (0, 0, 0.5) to a point near k = (0.08, 1, −0.16). The least direct gap lies at a point near k = (0, 0.1, 0.5). Here k is in the reciprocal axes of the conventional cell.", "In VASP's r²SCAN, the gap with spin–orbit coupling is 0.66 eV, against 0.79 eV without it. Its band edges weren't searched for again with spin–orbit coupling, so its gap with that may be too wide."], "on_the_method": {"known_error": "On compounds with a large volume per atom in our tests, it missed measured formation enthalpies by 0.06 eV per atom and volumes by 1.7% on average. Its competing phases and elements may have used any of our builds. Put on one zero, their energies agreed within 0.13 meV per atom in nine of ten, but about one magnetic run in fifty ended in another state."}}, "run_times": {"relaxation_and_ground_state": ["The learned potential PET-OMat, first guess at the structure, which DFT may not use (12 atoms): 6 s on 4 vCPUs (AMD EPYC).", "Our DFT code, r²SCAN+rVV10 single point (12 atoms, 3×3×3 k-mesh, spin-polarised): 25 s on 4 vCPUs (Intel Xeon).", "Our DFT code, r²SCAN+rVV10 relaxation, 2 runs (12 atoms): 16 s (3×3×3 k-mesh, 6 steps) and 19 s (100 k-points, 2 steps) on 16 vCPUs (Intel Xeon).", "Our DFT code, r²SCAN+rVV10 single point with band energies, 3 runs (12 atoms, 63 k-points): from 12 s (bands at 10 k-points) to 40 s (bands at 119 k-points) on 16 vCPUs (Intel Xeon), summing to 72 s."]}}